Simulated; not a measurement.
{"formula": "CsCaPO4", "space_group": "P2_1/m", "property": "Bader charges", "method": {"name": "r²SCAN, with Bader's analysis of the density", "program": "our DFT code", "known_error": "In our tests on over 100 crystals, our DFT code's and VASP's mean charges of an element differed by 0.01 e in the median, and by about 0.3 e at most, in perchlorates, where our DFT code's match a calculation with all the electrons."}, "notes": ["A Bader charge is not an oxidation state: in a salt it's usually smaller, and in an alloy it also counts how the atoms share the space.", "Our own script averages the atoms' charges, and gives any maximum of the density on a bond between two like atoms of a non-metal or metalloid to those atoms.", "The remaining notes are on the crystal's structure and ground state.", "The gap in r²SCAN is typically 20 to 30% too narrow, by our tests."], "values": {"mean_charges_e": {"Cs": 0.89, "Ca": 1.63, "P": 3.84, "O": -1.59}, "mean_basin_volumes_Å3": {"Cs": 35.6, "Ca": 12.2, "P": 2.8, "O": 17.1}}, "structure": {"cell": {"a": 5.59, "b": 5.738, "c": 7.899, "beta": 108.23}, "sites": [["Cs", "2e", 0.1991, 0.25, 0.4306], ["Ca", "2e", 0.2775, 0.25, 0.9626], ["P", "2e", 0.7262, 0.25, 0.8465], ["O", "2e", 0.8873, 0.25, 0.72], ["O", "2e", 0.9045, 0.25, 0.0404], ["O", "4f", 0.45, 0.5347, 0.1814]], "relaxed_in": "r²SCAN", "starting_structure": "a calculated one from the Alexandria database"}, "ground_state": {"method": "r²SCAN", "program": "our DFT code", "energy_above_hull_meV_per_atom": 0, "magnetic_order": "none"}, "run_times": {"this_property": ["Our DFT code, r²SCAN single point with Bader charges (14 atoms, 160 k-points): 22 s on 4 vCPUs (AMD EPYC)."]}}